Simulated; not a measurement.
{"series": "Protons in whole cells of amorphous In–Ga–Zn oxides with In:Zn = 2:1", "what_changes": "Ga's share of the cations, and the rate of cooling where the members' names differ in it", "about": "These values are gathered from the members' own records, and the series may have further members that aren't given here. A pair of members is compared in the methods that have both. The methods disagree on it if two put it in opposite orders, each by more than any stated margin, and it's otherwise too close to tell if one is within that margin. Signs are counted likewise. A percentage is null where the mean size is within the margin. Agreement between methods doesn't show that they're right.", "quantities": [{"quantity": "the mean over cells of the level (+1/−1) between a cell's lowest forms, with H⁻ alone at −1, from the conduction edge, in eV", "methods_and_checks": ["Plane-wave PAW DFT, in periodic amorphous cells of about 72 metal atoms that a learned potential quenched and r²SCAN relaxed. r²SCAN found the structures, and the hybrids are single points there. DD-PBE0 has 1/ε∞ of exact exchange, and HISS is a double range-separated hybrid. \"HSE06, relaxed\" is no single point, but has each structure converged again in HSE06. The hybrids ran only at each cell's weightiest sites and saddles, of which there are mostly 10 to 25. The film wasn't annealed about the proton. At −1, H may be H⁻ on metal, or a hydroxyl beside two electrons that metals trap, which in In–Ga–Zn oxides is usually the lower. The methods share their cells, so they can agree on a difference that is only the cells' scatter, and the margin is only about one standard error of a difference. A formation energy has the Fermi level at the same method's conduction edge, with the atoms at rest, counts O from ½O₂ and H from ½H₂, and has Kumagai and Oba's correction for a charge's images, as the mean over the cell's converged structures at that charge. The level is the Fermi level at which the lowest forms that were found at the two charges tie, wherever they lie in the cell. It's counted from that edge, so one in the gap is negative. We found no measured thermodynamic level or formation energy of this defect in an amorphous film, so those and their trends with composition are unchecked. r²SCAN and HSE06 make H a shallow donor in crystalline ZnO, In₂O₃ and β-Ga₂O₃, as H or muonium is observed to be, while DD-PBE0 and HISS put its (+1/−1) level 0.3 eV under β-Ga₂O₃'s conduction edge. In dense amorphous InGaZnO₄ each method makes the lowest H⁺ stabler than the lowest H⁻ up to the conduction edge, in all eight cells, and in HSE06 no neutral atom was stable at any of 58 sites, as measured carriers and muons imply. A hydroxyl beside two trapped electrons, which was searched after that check, is stabler than the cell's lowest H⁺ at the edge in one of them in DD-PBE0 and HISS, and in none in r²SCAN or HSE06. With no bar set, H⁻'s filled level there (at the 50 or so sites where it stood out from the valence band) was on average 27% shallower in HSE06 than a measured state that grows with H but may be OH's, and 3 to 6% deeper in HISS and DD-PBE0. Five of hydrogen's harmonic wavenumbers in crystalline ZnO and In₂O₃ were 5.3% from measured ones in r²SCAN (root mean square, with the stretches' anharmonicity taken out), which just misses our bar of 5%. HSE06's gap of amorphous InGaZnO₄ is 21% under measured ones, and DD-PBE0's and HISS's are 8 to 9% over."], "members": [{"member": "In:Ga:Zn = 2:0:1, cooled at 30 K/ps", "note": "7 cells have it, and the standard error is about 0.04.", "r²SCAN": 1.36, "HSE06": 1.25, "DD-PBE0": 0.96, "HISS": 0.9, "HSE06, relaxed": 1.21}, {"member": "In:Ga:Zn = 2:1:1, cooled at 10 K/ps", "note": "8 cells have it, and the standard error is about 0.04.", "r²SCAN": 1.15, "HSE06": 1.01, "DD-PBE0": 0.65, "HISS": 0.66, "HSE06, relaxed": 0.96}, {"member": "In:Ga:Zn = 2:2:1, cooled at 10 K/ps", "note": "8 cells have it, and the standard error is about 0.04.", "r²SCAN": 0.98, "HSE06": 0.83, "DD-PBE0": 0.42, "HISS": 0.48, "HSE06, relaxed": 0.79}, {"member": "In:Ga:Zn = 2:3:1, cooled at 10 K/ps", "note": "8 cells have it, and the standard error is about 0.06.", "r²SCAN": 0.94, "HSE06": 0.77, "DD-PBE0": 0.34, "HISS": 0.39, "HSE06, relaxed": 0.74}], "agreement": {"margin": 0.08, "all methods": {"on_each_member's_sign": {"agree": 4, "disagree": 0}, "on_each_pair's_order": {"agree": 5, "disagree": 0, "too_close_to_tell": 1}}, "HSE06 against r²SCAN": {"on_each_member's_sign": {"agree": 4, "disagree": 0}, "on_each_pair's_order": {"agree": 5, "disagree": 0, "too_close_to_tell": 1}, "mean_difference": -0.142, "mean_absolute_difference_as_percent_of_the_mean_size": 12.9, "mean_absolute_difference_in_changes_between_members_as_percent_of_their_mean_size": 13.3}, "DD-PBE0 against r²SCAN": {"on_each_member's_sign": {"agree": 4, "disagree": 0}, "on_each_pair's_order": {"agree": 5, "disagree": 0, "too_close_to_tell": 1}, "mean_difference": -0.515, "mean_absolute_difference_as_percent_of_the_mean_size": 46.5, "mean_absolute_difference_in_changes_between_members_as_percent_of_their_mean_size": 46.2}, "HISS against r²SCAN": {"on_each_member's_sign": {"agree": 4, "disagree": 0}, "on_each_pair's_order": {"agree": 5, "disagree": 0, "too_close_to_tell": 1}, "mean_difference": -0.5, "mean_absolute_difference_as_percent_of_the_mean_size": 45.1, "mean_absolute_difference_in_changes_between_members_as_percent_of_their_mean_size": 19.6}, "HSE06, relaxed against r²SCAN": {"on_each_member's_sign": {"agree": 4, "disagree": 0}, "on_each_pair's_order": {"agree": 5, "disagree": 0, "too_close_to_tell": 1}, "mean_difference": -0.182, "mean_absolute_difference_as_percent_of_the_mean_size": 16.5, "mean_absolute_difference_in_changes_between_members_as_percent_of_their_mean_size": 10.5}}}, {"quantity": "the mean over cells of the level (+1/−1) between a cell's lowest forms, with the lower of H⁻ and a hydroxyl beside two trapped electrons, from the conduction edge, in eV", "methods_and_checks": ["Plane-wave PAW DFT, in periodic amorphous cells of about 72 metal atoms that a learned potential quenched and r²SCAN relaxed. r²SCAN found the structures, and the hybrids are single points there. DD-PBE0 has 1/ε∞ of exact exchange, and HISS is a double range-separated hybrid. \"HSE06, relaxed\" is no single point, but has each structure converged again in HSE06. The hybrids ran only at each cell's weightiest sites and saddles, of which there are mostly 10 to 25. The film wasn't annealed about the proton. At −1, H may be H⁻ on metal, or a hydroxyl beside two electrons that metals trap, which in In–Ga–Zn oxides is usually the lower. The methods share their cells, so they can agree on a difference that is only the cells' scatter, and the margin is only about one standard error of a difference. A formation energy has the Fermi level at the same method's conduction edge, with the atoms at rest, counts O from ½O₂ and H from ½H₂, and has Kumagai and Oba's correction for a charge's images, as the mean over the cell's converged structures at that charge. The level is the Fermi level at which the lowest forms that were found at the two charges tie, wherever they lie in the cell. It's counted from that edge, so one in the gap is negative. At −1, H was also searched throughout the cell as a hydroxyl beside two electrons that metals trap, mostly by drawing two metals together as the O between them made way. That search was at (¼, ¼, ¼), and passed over any form whose undoing left the glass itself lower. Each such form has its own correction for images. It had no hops, so how fast it arises is unknown. We found no measured thermodynamic level or formation energy of this defect in an amorphous film, so those and their trends with composition are unchecked. r²SCAN and HSE06 make H a shallow donor in crystalline ZnO, In₂O₃ and β-Ga₂O₃, as H or muonium is observed to be, while DD-PBE0 and HISS put its (+1/−1) level 0.3 eV under β-Ga₂O₃'s conduction edge. In dense amorphous InGaZnO₄ each method makes the lowest H⁺ stabler than the lowest H⁻ up to the conduction edge, in all eight cells, and in HSE06 no neutral atom was stable at any of 58 sites, as measured carriers and muons imply. A hydroxyl beside two trapped electrons, which was searched after that check, is stabler than the cell's lowest H⁺ at the edge in one of them in DD-PBE0 and HISS, and in none in r²SCAN or HSE06. With no bar set, H⁻'s filled level there (at the 50 or so sites where it stood out from the valence band) was on average 27% shallower in HSE06 than a measured state that grows with H but may be OH's, and 3 to 6% deeper in HISS and DD-PBE0. Five of hydrogen's harmonic wavenumbers in crystalline ZnO and In₂O₃ were 5.3% from measured ones in r²SCAN (root mean square, with the stretches' anharmonicity taken out), which just misses our bar of 5%. HSE06's gap of amorphous InGaZnO₄ is 21% under measured ones, and DD-PBE0's and HISS's are 8 to 9% over."], "members": [{"member": "In:Ga:Zn = 2:0:1, cooled at 30 K/ps", "note": "7 cells have it, and the standard error is about 0.05. In 5 of those cells it rests on a trap that is shallow in r²SCAN, and half or more of such forms ionised in a larger cell.", "r²SCAN": 1.04, "HSE06": 0.86, "DD-PBE0": 0.58, "HISS": 0.56, "HSE06, relaxed": 0.82}, {"member": "In:Ga:Zn = 2:1:1, cooled at 10 K/ps", "note": "8 cells have it, and the standard error is about 0.07. In 3 of those cells it rests on a trap that is shallow in r²SCAN, and half or more of such forms ionised in a larger cell.", "r²SCAN": 0.86, "HSE06": 0.68, "DD-PBE0": 0.32, "HISS": 0.42, "HSE06, relaxed": 0.63}, {"member": "In:Ga:Zn = 2:2:1, cooled at 10 K/ps", "note": "8 cells have it, and the standard error is about 0.08. In 2 of those cells it rests on a trap that is shallow in r²SCAN, and half or more of such forms ionised in a larger cell.", "r²SCAN": 0.7, "HSE06": 0.54, "DD-PBE0": 0.15, "HISS": 0.25, "HSE06, relaxed": 0.48}, {"member": "In:Ga:Zn = 2:3:1, cooled at 10 K/ps", "note": "8 cells have it, and the standard error is about 0.07. In 1 of those cells it rests on a trap that is shallow in r²SCAN, and half or more of such forms ionised in a larger cell.", "r²SCAN": 0.7, "HSE06": 0.51, "DD-PBE0": 0.1, "HISS": 0.22, "HSE06, relaxed": 0.46}], "agreement": {"margin": 0.11, "all methods": {"on_each_member's_sign": {"agree": 3, "disagree": 0, "too_close_to_tell": 1}, "on_each_pair's_order": {"agree": 5, "disagree": 0, "too_close_to_tell": 1}}, "HSE06 against r²SCAN": {"on_each_member's_sign": {"agree": 4, "disagree": 0}, "on_each_pair's_order": {"agree": 5, "disagree": 0, "too_close_to_tell": 1}, "mean_difference": -0.177, "mean_absolute_difference_as_percent_of_the_mean_size": 21.5, "mean_absolute_difference_in_changes_between_members_as_percent_of_their_mean_size": 7.6}, "DD-PBE0 against r²SCAN": {"on_each_member's_sign": {"agree": 3, "disagree": 0, "too_close_to_tell": 1}, "on_each_pair's_order": {"agree": 5, "disagree": 0, "too_close_to_tell": 1}, "mean_difference": -0.537, "mean_absolute_difference_as_percent_of_the_mean_size": 65.2, "mean_absolute_difference_in_changes_between_members_as_percent_of_their_mean_size": 36.4}, "HISS against r²SCAN": {"on_each_member's_sign": {"agree": 4, "disagree": 0}, "on_each_pair's_order": {"agree": 5, "disagree": 0, "too_close_to_tell": 1}, "mean_difference": -0.462, "mean_absolute_difference_as_percent_of_the_mean_size": 56.1, "mean_absolute_difference_in_changes_between_members_as_percent_of_their_mean_size": 12.7}, "HSE06, relaxed against r²SCAN": {"on_each_member's_sign": {"agree": 4, "disagree": 0}, "on_each_pair's_order": {"agree": 5, "disagree": 0, "too_close_to_tell": 1}, "mean_difference": -0.227, "mean_absolute_difference_as_percent_of_the_mean_size": 27.6, "mean_absolute_difference_in_changes_between_members_as_percent_of_their_mean_size": 5.9}}}, {"quantity": "the mean over cells of a cell's lowest formation energy at charge +1, with the Fermi level at the conduction edge, in eV", "methods_and_checks": ["Plane-wave PAW DFT, in periodic amorphous cells of about 72 metal atoms that a learned potential quenched and r²SCAN relaxed. r²SCAN found the structures, and the hybrids are single points there. DD-PBE0 has 1/ε∞ of exact exchange, and HISS is a double range-separated hybrid. \"HSE06, relaxed\" is no single point, but has each structure converged again in HSE06. The hybrids ran only at each cell's weightiest sites and saddles, of which there are mostly 10 to 25. The film wasn't annealed about the proton. At −1, H may be H⁻ on metal, or a hydroxyl beside two electrons that metals trap, which in In–Ga–Zn oxides is usually the lower. The methods share their cells, so they can agree on a difference that is only the cells' scatter, and the margin is only about one standard error of a difference. A formation energy has the Fermi level at the same method's conduction edge, with the atoms at rest, counts O from ½O₂ and H from ½H₂, and has Kumagai and Oba's correction for a charge's images, as the mean over the cell's converged structures at that charge. The level is the Fermi level at which the lowest forms that were found at the two charges tie, wherever they lie in the cell. It's counted from that edge, so one in the gap is negative. We found no measured thermodynamic level or formation energy of this defect in an amorphous film, so those and their trends with composition are unchecked. r²SCAN and HSE06 make H a shallow donor in crystalline ZnO, In₂O₃ and β-Ga₂O₃, as H or muonium is observed to be, while DD-PBE0 and HISS put its (+1/−1) level 0.3 eV under β-Ga₂O₃'s conduction edge. In dense amorphous InGaZnO₄ each method makes the lowest H⁺ stabler than the lowest H⁻ up to the conduction edge, in all eight cells, and in HSE06 no neutral atom was stable at any of 58 sites, as measured carriers and muons imply. A hydroxyl beside two trapped electrons, which was searched after that check, is stabler than the cell's lowest H⁺ at the edge in one of them in DD-PBE0 and HISS, and in none in r²SCAN or HSE06. With no bar set, H⁻'s filled level there (at the 50 or so sites where it stood out from the valence band) was on average 27% shallower in HSE06 than a measured state that grows with H but may be OH's, and 3 to 6% deeper in HISS and DD-PBE0. Five of hydrogen's harmonic wavenumbers in crystalline ZnO and In₂O₃ were 5.3% from measured ones in r²SCAN (root mean square, with the stretches' anharmonicity taken out), which just misses our bar of 5%. HSE06's gap of amorphous InGaZnO₄ is 21% under measured ones, and DD-PBE0's and HISS's are 8 to 9% over."], "members": [{"member": "In:Ga:Zn = 2:0:1, cooled at 30 K/ps", "note": "7 cells have it, and the standard error is about 0.07.", "r²SCAN": -1.71, "HSE06": -1.59, "DD-PBE0": -1.3, "HISS": -1.32, "HSE06, relaxed": -1.53}, {"member": "In:Ga:Zn = 2:1:1, cooled at 10 K/ps", "note": "8 cells have it, and the standard error is about 0.05.", "r²SCAN": -1.39, "HSE06": -1.25, "DD-PBE0": -0.89, "HISS": -0.95, "HSE06, relaxed": -1.2}, {"member": "In:Ga:Zn = 2:2:1, cooled at 10 K/ps", "note": "8 cells have it, and the standard error is about 0.06.", "r²SCAN": -1.25, "HSE06": -1.08, "DD-PBE0": -0.69, "HISS": -0.79, "HSE06, relaxed": -1.04}, {"member": "In:Ga:Zn = 2:3:1, cooled at 10 K/ps", "note": "8 cells have it, and the standard error is about 0.07.", "r²SCAN": -1.2, "HSE06": -1.03, "DD-PBE0": -0.62, "HISS": -0.75, "HSE06, relaxed": -1.0}], "agreement": {"margin": 0.1, "all methods": {"on_each_member's_sign": {"agree": 4, "disagree": 0}, "on_each_pair's_order": {"agree": 5, "disagree": 0, "too_close_to_tell": 1}}, "HSE06 against r²SCAN": {"on_each_member's_sign": {"agree": 4, "disagree": 0}, "on_each_pair's_order": {"agree": 5, "disagree": 0, "too_close_to_tell": 1}, "mean_difference": 0.15, "mean_absolute_difference_as_percent_of_the_mean_size": 10.8, "mean_absolute_difference_in_changes_between_members_as_percent_of_their_mean_size": 10.8}, "DD-PBE0 against r²SCAN": {"on_each_member's_sign": {"agree": 4, "disagree": 0}, "on_each_pair's_order": {"agree": 5, "disagree": 0, "too_close_to_tell": 1}, "mean_difference": 0.512, "mean_absolute_difference_as_percent_of_the_mean_size": 36.9, "mean_absolute_difference_in_changes_between_members_as_percent_of_their_mean_size": 34.1}, "HISS against r²SCAN": {"on_each_member's_sign": {"agree": 4, "disagree": 0}, "on_each_pair's_order": {"agree": 5, "disagree": 0, "too_close_to_tell": 1}, "mean_difference": 0.435, "mean_absolute_difference_as_percent_of_the_mean_size": 31.4, "mean_absolute_difference_in_changes_between_members_as_percent_of_their_mean_size": 13.2}, "HSE06, relaxed against r²SCAN": {"on_each_member's_sign": {"agree": 4, "disagree": 0}, "on_each_pair's_order": {"agree": 5, "disagree": 0, "too_close_to_tell": 1}, "mean_difference": 0.195, "mean_absolute_difference_as_percent_of_the_mean_size": 14.1, "mean_absolute_difference_in_changes_between_members_as_percent_of_their_mean_size": 6.0}}}, {"quantity": "the mean over cells of a cell's lowest formation energy at charge −1 as H⁻, with the Fermi level at the conduction edge, in eV", "methods_and_checks": ["Plane-wave PAW DFT, in periodic amorphous cells of about 72 metal atoms that a learned potential quenched and r²SCAN relaxed. r²SCAN found the structures, and the hybrids are single points there. DD-PBE0 has 1/ε∞ of exact exchange, and HISS is a double range-separated hybrid. \"HSE06, relaxed\" is no single point, but has each structure converged again in HSE06. The hybrids ran only at each cell's weightiest sites and saddles, of which there are mostly 10 to 25. The film wasn't annealed about the proton. At −1, H may be H⁻ on metal, or a hydroxyl beside two electrons that metals trap, which in In–Ga–Zn oxides is usually the lower. The methods share their cells, so they can agree on a difference that is only the cells' scatter, and the margin is only about one standard error of a difference. A formation energy has the Fermi level at the same method's conduction edge, with the atoms at rest, counts O from ½O₂ and H from ½H₂, and has Kumagai and Oba's correction for a charge's images, as the mean over the cell's converged structures at that charge. The level is the Fermi level at which the lowest forms that were found at the two charges tie, wherever they lie in the cell. It's counted from that edge, so one in the gap is negative. We found no measured thermodynamic level or formation energy of this defect in an amorphous film, so those and their trends with composition are unchecked. r²SCAN and HSE06 make H a shallow donor in crystalline ZnO, In₂O₃ and β-Ga₂O₃, as H or muonium is observed to be, while DD-PBE0 and HISS put its (+1/−1) level 0.3 eV under β-Ga₂O₃'s conduction edge. In dense amorphous InGaZnO₄ each method makes the lowest H⁺ stabler than the lowest H⁻ up to the conduction edge, in all eight cells, and in HSE06 no neutral atom was stable at any of 58 sites, as measured carriers and muons imply. A hydroxyl beside two trapped electrons, which was searched after that check, is stabler than the cell's lowest H⁺ at the edge in one of them in DD-PBE0 and HISS, and in none in r²SCAN or HSE06. With no bar set, H⁻'s filled level there (at the 50 or so sites where it stood out from the valence band) was on average 27% shallower in HSE06 than a measured state that grows with H but may be OH's, and 3 to 6% deeper in HISS and DD-PBE0. Five of hydrogen's harmonic wavenumbers in crystalline ZnO and In₂O₃ were 5.3% from measured ones in r²SCAN (root mean square, with the stretches' anharmonicity taken out), which just misses our bar of 5%. HSE06's gap of amorphous InGaZnO₄ is 21% under measured ones, and DD-PBE0's and HISS's are 8 to 9% over."], "members": [{"member": "In:Ga:Zn = 2:0:1, cooled at 30 K/ps", "note": "8 cells have it, and the standard error is about 0.07.", "r²SCAN": 0.98, "HSE06": 0.88, "DD-PBE0": 0.59, "HISS": 0.45, "HSE06, relaxed": 0.85}, {"member": "In:Ga:Zn = 2:1:1, cooled at 10 K/ps", "note": "8 cells have it, and the standard error is about 0.06.", "r²SCAN": 0.91, "HSE06": 0.78, "DD-PBE0": 0.4, "HISS": 0.37, "HSE06, relaxed": 0.72}, {"member": "In:Ga:Zn = 2:2:1, cooled at 10 K/ps", "note": "8 cells have it, and the standard error is about 0.09.", "r²SCAN": 0.72, "HSE06": 0.58, "DD-PBE0": 0.15, "HISS": 0.17, "HSE06, relaxed": 0.53}, {"member": "In:Ga:Zn = 2:3:1, cooled at 10 K/ps", "note": "8 cells have it, and the standard error is about 0.11.", "r²SCAN": 0.69, "HSE06": 0.52, "DD-PBE0": 0.06, "HISS": 0.02, "HSE06, relaxed": 0.48}], "agreement": {"margin": 0.15, "all methods": {"on_each_member's_sign": {"agree": 2, "disagree": 0, "too_close_to_tell": 2}, "on_each_pair's_order": {"agree": 4, "disagree": 0, "too_close_to_tell": 2}}, "HSE06 against r²SCAN": {"on_each_member's_sign": {"agree": 4, "disagree": 0}, "on_each_pair's_order": {"agree": 4, "disagree": 0, "too_close_to_tell": 2}, "mean_difference": -0.135, "mean_absolute_difference_as_percent_of_the_mean_size": 16.4, "mean_absolute_difference_in_changes_between_members_as_percent_of_their_mean_size": 20.8}, "DD-PBE0 against r²SCAN": {"on_each_member's_sign": {"agree": 2, "disagree": 0, "too_close_to_tell": 2}, "on_each_pair's_order": {"agree": 4, "disagree": 0, "too_close_to_tell": 2}, "mean_difference": -0.525, "mean_absolute_difference_as_percent_of_the_mean_size": 63.6, "mean_absolute_difference_in_changes_between_members_as_percent_of_their_mean_size": 73.6}, "HISS against r²SCAN": {"on_each_member's_sign": {"agree": 3, "disagree": 0, "too_close_to_tell": 1}, "on_each_pair's_order": {"agree": 4, "disagree": 0, "too_close_to_tell": 2}, "mean_difference": -0.573, "mean_absolute_difference_as_percent_of_the_mean_size": 69.4, "mean_absolute_difference_in_changes_between_members_as_percent_of_their_mean_size": 40.6}, "HSE06, relaxed against r²SCAN": {"on_each_member's_sign": {"agree": 4, "disagree": 0}, "on_each_pair's_order": {"agree": 4, "disagree": 0, "too_close_to_tell": 2}, "mean_difference": -0.18, "mean_absolute_difference_as_percent_of_the_mean_size": 21.8, "mean_absolute_difference_in_changes_between_members_as_percent_of_their_mean_size": 22.6}}}, {"quantity": "the mean over cells of the long-range barrier at charge +1, in eV", "methods_and_checks": ["Plane-wave PAW DFT, in periodic amorphous cells of about 72 metal atoms that a learned potential quenched and r²SCAN relaxed. r²SCAN found the structures, and the hybrids are single points there. DD-PBE0 has 1/ε∞ of exact exchange, and HISS is a double range-separated hybrid. \"HSE06, relaxed\" is no single point, but has each structure converged again in HSE06. The hybrids ran only at each cell's weightiest sites and saddles, of which there are mostly 10 to 25. The film wasn't annealed about the proton. At −1, H may be H⁻ on metal, or a hydroxyl beside two electrons that metals trap, which in In–Ga–Zn oxides is usually the lower. The methods share their cells, so they can agree on a difference that is only the cells' scatter, and the margin is only about one standard error of a difference. D is the diffusivity of one defect of charge +1 on a cell's network of hops, and the barrier is that of the lowest way across it. D at the edge is for the Fermi level at the conduction edge, if the proton freely becomes the cell's lowest hydride or, where that was searched, its lowest hydroxyl beside two trapped electrons, which are assumed not to move. It counts H's own three modes in each. A hydride can in fact hop, which may raise it by several decades where the (+1/−1) level is in the gap, while a lower form at −1 would lower it. For H⁺ in crystalline In₂O₃, HSE06's diffusivity at 450 °C was 6 times the measured one, within our bar of 30 times, but its activation energy was 44% (0.21 eV) too high, which misses our bar of 25%. In amorphous InGaZnO₄, HSE06's diffusivity (a geometric mean of eight cells) was off from four measured ones by a factor of 12 (from the logarithms' root mean square), within the bar of 30, being about 12 times too low at 100 °C and 19 times too high at 400. Its activation energy was 54% (0.44 eV) over the slope through those four, which misses the bar of 25%, and the other methods' were 46 to 68% over. The search was widened after the first comparison, in which HSE06 had a factor of 14 and 61%. The four are from one study, by way of a later paper's figure, of films rich in H whose ratio we took to be 1:1:1, and don't lie on one line: deuterium's slope up to 200 °C is 0.89 eV, and H's from 300 °C is 1.29. In crystalline ZnO, where we set no bar as measured slopes disagree, HSE06's diffusivity at 300 °C was about 85 times two measured ones, which traps may lower. Models of films' anneals and transistors' drift that were built on like calculations have missed their tests against measurements."], "members": [{"member": "In:Ga:Zn = 2:0:1, cooled at 30 K/ps", "note": "7 cells have it, and the standard error is about 0.07.", "r²SCAN": 1.32, "HSE06": 1.33, "DD-PBE0": 1.33, "HISS": 1.42, "HSE06, relaxed": 1.32}, {"member": "In:Ga:Zn = 2:1:1, cooled at 10 K/ps", "note": "8 cells have it, and the standard error is about 0.06.", "r²SCAN": 1.28, "HSE06": 1.32, "DD-PBE0": 1.34, "HISS": 1.44, "HSE06, relaxed": 1.33}, {"member": "In:Ga:Zn = 2:2:1, cooled at 10 K/ps", "note": "8 cells have it, and the standard error is about 0.06.", "r²SCAN": 1.26, "HSE06": 1.29, "DD-PBE0": 1.32, "HISS": 1.39, "HSE06, relaxed": 1.29}, {"member": "In:Ga:Zn = 2:3:1, cooled at 10 K/ps", "note": "8 cells have it, and the standard error is about 0.04.", "r²SCAN": 1.39, "HSE06": 1.4, "DD-PBE0": 1.42, "HISS": 1.49, "HSE06, relaxed": 1.42}], "agreement": {"margin": 0.1, "all methods": {"on_each_member's_sign": {"agree": 4, "disagree": 0}, "on_each_pair's_order": {"agree": 0, "disagree": 0, "too_close_to_tell": 6}}, "HSE06 against r²SCAN": {"on_each_member's_sign": {"agree": 4, "disagree": 0}, "on_each_pair's_order": {"agree": 1, "disagree": 0, "too_close_to_tell": 5}, "mean_difference": 0.0225, "mean_absolute_difference_as_percent_of_the_mean_size": 1.7, "mean_absolute_difference_in_changes_between_members_as_percent_of_their_mean_size": null}, "DD-PBE0 against r²SCAN": {"on_each_member's_sign": {"agree": 4, "disagree": 0}, "on_each_pair's_order": {"agree": 0, "disagree": 0, "too_close_to_tell": 6}, "mean_difference": 0.04, "mean_absolute_difference_as_percent_of_the_mean_size": 3.0, "mean_absolute_difference_in_changes_between_members_as_percent_of_their_mean_size": null}, "HISS against r²SCAN": {"on_each_member's_sign": {"agree": 4, "disagree": 0}, "on_each_pair's_order": {"agree": 0, "disagree": 0, "too_close_to_tell": 6}, "mean_difference": 0.122, "mean_absolute_difference_as_percent_of_the_mean_size": 9.3, "mean_absolute_difference_in_changes_between_members_as_percent_of_their_mean_size": null}, "HSE06, relaxed against r²SCAN": {"on_each_member's_sign": {"agree": 4, "disagree": 0}, "on_each_pair's_order": {"agree": 1, "disagree": 0, "too_close_to_tell": 5}, "mean_difference": 0.0275, "mean_absolute_difference_as_percent_of_the_mean_size": 2.1, "mean_absolute_difference_in_changes_between_members_as_percent_of_their_mean_size": null}}}, {"quantity": "the mean over cells of the formation energy at charge +1 at the top of the lowest way of hops across a cell, with the Fermi level at the conduction edge, in eV", "methods_and_checks": ["Plane-wave PAW DFT, in periodic amorphous cells of about 72 metal atoms that a learned potential quenched and r²SCAN relaxed. r²SCAN found the structures, and the hybrids are single points there. DD-PBE0 has 1/ε∞ of exact exchange, and HISS is a double range-separated hybrid. \"HSE06, relaxed\" is no single point, but has each structure converged again in HSE06. The hybrids ran only at each cell's weightiest sites and saddles, of which there are mostly 10 to 25. The film wasn't annealed about the proton. At −1, H may be H⁻ on metal, or a hydroxyl beside two electrons that metals trap, which in In–Ga–Zn oxides is usually the lower. The methods share their cells, so they can agree on a difference that is only the cells' scatter, and the margin is only about one standard error of a difference. A formation energy has the Fermi level at the same method's conduction edge, with the atoms at rest, counts O from ½O₂ and H from ½H₂, and has Kumagai and Oba's correction for a charge's images, as the mean over the cell's converged structures at that charge. The level is the Fermi level at which the lowest forms that were found at the two charges tie, wherever they lie in the cell. It's counted from that edge, so one in the gap is negative. For H⁺ in crystalline In₂O₃, HSE06's diffusivity at 450 °C was 6 times the measured one, within our bar of 30 times, but its activation energy was 44% (0.21 eV) too high, which misses our bar of 25%. In amorphous InGaZnO₄, HSE06's diffusivity (a geometric mean of eight cells) was off from four measured ones by a factor of 12 (from the logarithms' root mean square), within the bar of 30, being about 12 times too low at 100 °C and 19 times too high at 400. Its activation energy was 54% (0.44 eV) over the slope through those four, which misses the bar of 25%, and the other methods' were 46 to 68% over. The search was widened after the first comparison, in which HSE06 had a factor of 14 and 61%. The four are from one study, by way of a later paper's figure, of films rich in H whose ratio we took to be 1:1:1, and don't lie on one line: deuterium's slope up to 200 °C is 0.89 eV, and H's from 300 °C is 1.29. In crystalline ZnO, where we set no bar as measured slopes disagree, HSE06's diffusivity at 300 °C was about 85 times two measured ones, which traps may lower. Models of films' anneals and transistors' drift that were built on like calculations have missed their tests against measurements."], "members": [{"member": "In:Ga:Zn = 2:0:1, cooled at 30 K/ps", "note": "7 cells have it, and the standard error is about 0.04.", "r²SCAN": -0.39, "HSE06": -0.26, "DD-PBE0": 0.03, "HISS": 0.1, "HSE06, relaxed": -0.21}, {"member": "In:Ga:Zn = 2:1:1, cooled at 10 K/ps", "note": "8 cells have it, and the standard error is about 0.03.", "r²SCAN": -0.12, "HSE06": 0.08, "DD-PBE0": 0.44, "HISS": 0.48, "HSE06, relaxed": 0.13}, {"member": "In:Ga:Zn = 2:2:1, cooled at 10 K/ps", "note": "8 cells have it, and the standard error is about 0.04.", "r²SCAN": 0.01, "HSE06": 0.21, "DD-PBE0": 0.63, "HISS": 0.6, "HSE06, relaxed": 0.25}, {"member": "In:Ga:Zn = 2:3:1, cooled at 10 K/ps", "note": "8 cells have it, and the standard error is about 0.04.", "r²SCAN": 0.19, "HSE06": 0.37, "DD-PBE0": 0.8, "HISS": 0.73, "HSE06, relaxed": 0.42}], "agreement": {"margin": 0.06, "all methods": {"on_each_member's_sign": {"agree": 1, "disagree": 2, "too_close_to_tell": 1}, "on_each_pair's_order": {"agree": 6, "disagree": 0}}, "HSE06 against r²SCAN": {"on_each_member's_sign": {"agree": 2, "disagree": 1, "too_close_to_tell": 1}, "on_each_pair's_order": {"agree": 6, "disagree": 0}, "mean_difference": 0.177, "mean_absolute_difference_as_percent_of_the_mean_size": 100.0, "mean_absolute_difference_in_changes_between_members_as_percent_of_their_mean_size": 12.3}, "DD-PBE0 against r²SCAN": {"on_each_member's_sign": {"agree": 1, "disagree": 1, "too_close_to_tell": 2}, "on_each_pair's_order": {"agree": 6, "disagree": 0}, "mean_difference": 0.552, "mean_absolute_difference_as_percent_of_the_mean_size": 311.3, "mean_absolute_difference_in_changes_between_members_as_percent_of_their_mean_size": 34.8}, "HISS against r²SCAN": {"on_each_member's_sign": {"agree": 1, "disagree": 2, "too_close_to_tell": 1}, "on_each_pair's_order": {"agree": 6, "disagree": 0}, "mean_difference": 0.555, "mean_absolute_difference_as_percent_of_the_mean_size": 312.7, "mean_absolute_difference_in_changes_between_members_as_percent_of_their_mean_size": 20.3}, "HSE06, relaxed against r²SCAN": {"on_each_member's_sign": {"agree": 2, "disagree": 1, "too_close_to_tell": 1}, "on_each_pair's_order": {"agree": 6, "disagree": 0}, "mean_difference": 0.225, "mean_absolute_difference_as_percent_of_the_mean_size": 126.8, "mean_absolute_difference_in_changes_between_members_as_percent_of_their_mean_size": 11.8}}}, {"quantity": "the mean over cells of log10 of D, in cm²/s, at 300 °C", "methods_and_checks": ["Plane-wave PAW DFT, in periodic amorphous cells of about 72 metal atoms that a learned potential quenched and r²SCAN relaxed. r²SCAN found the structures, and the hybrids are single points there. DD-PBE0 has 1/ε∞ of exact exchange, and HISS is a double range-separated hybrid. \"HSE06, relaxed\" is no single point, but has each structure converged again in HSE06. The hybrids ran only at each cell's weightiest sites and saddles, of which there are mostly 10 to 25. The film wasn't annealed about the proton. At −1, H may be H⁻ on metal, or a hydroxyl beside two electrons that metals trap, which in In–Ga–Zn oxides is usually the lower. The methods share their cells, so they can agree on a difference that is only the cells' scatter, and the margin is only about one standard error of a difference. D is the diffusivity of one defect of charge +1 on a cell's network of hops, and the barrier is that of the lowest way across it. D at the edge is for the Fermi level at the conduction edge, if the proton freely becomes the cell's lowest hydride or, where that was searched, its lowest hydroxyl beside two trapped electrons, which are assumed not to move. It counts H's own three modes in each. A hydride can in fact hop, which may raise it by several decades where the (+1/−1) level is in the gap, while a lower form at −1 would lower it. For H⁺ in crystalline In₂O₃, HSE06's diffusivity at 450 °C was 6 times the measured one, within our bar of 30 times, but its activation energy was 44% (0.21 eV) too high, which misses our bar of 25%. In amorphous InGaZnO₄, HSE06's diffusivity (a geometric mean of eight cells) was off from four measured ones by a factor of 12 (from the logarithms' root mean square), within the bar of 30, being about 12 times too low at 100 °C and 19 times too high at 400. Its activation energy was 54% (0.44 eV) over the slope through those four, which misses the bar of 25%, and the other methods' were 46 to 68% over. The search was widened after the first comparison, in which HSE06 had a factor of 14 and 61%. The four are from one study, by way of a later paper's figure, of films rich in H whose ratio we took to be 1:1:1, and don't lie on one line: deuterium's slope up to 200 °C is 0.89 eV, and H's from 300 °C is 1.29. In crystalline ZnO, where we set no bar as measured slopes disagree, HSE06's diffusivity at 300 °C was about 85 times two measured ones, which traps may lower. Models of films' anneals and transistors' drift that were built on like calculations have missed their tests against measurements."], "members": [{"member": "In:Ga:Zn = 2:0:1, cooled at 30 K/ps", "note": "7 cells have it, and the standard error is about 0.7.", "r²SCAN": -12.2, "HSE06": -12.3, "DD-PBE0": -12.3, "HISS": -13.0, "HSE06, relaxed": -12.3}, {"member": "In:Ga:Zn = 2:1:1, cooled at 10 K/ps", "note": "8 cells have it, and the standard error is about 0.6.", "r²SCAN": -12.2, "HSE06": -12.3, "DD-PBE0": -12.4, "HISS": -13.1, "HSE06, relaxed": -12.4}, {"member": "In:Ga:Zn = 2:2:1, cooled at 10 K/ps", "note": "8 cells have it, and the standard error is about 0.4.", "r²SCAN": -11.7, "HSE06": -11.9, "DD-PBE0": -12.0, "HISS": -12.8, "HSE06, relaxed": -11.9}, {"member": "In:Ga:Zn = 2:3:1, cooled at 10 K/ps", "note": "8 cells have it, and the standard error is about 0.5.", "r²SCAN": -13.1, "HSE06": -13.1, "DD-PBE0": -13.2, "HISS": -13.9, "HSE06, relaxed": -13.3}], "agreement": {"margin": 1.02, "all methods": {"on_each_member's_sign": {"agree": 4, "disagree": 0}, "on_each_pair's_order": {"agree": 1, "disagree": 0, "too_close_to_tell": 5}}, "HSE06 against r²SCAN": {"on_each_member's_sign": {"agree": 4, "disagree": 0}, "on_each_pair's_order": {"agree": 1, "disagree": 0, "too_close_to_tell": 5}, "mean_difference": -0.1, "mean_absolute_difference_as_percent_of_the_mean_size": 0.8, "mean_absolute_difference_in_changes_between_members_as_percent_of_their_mean_size": null}, "DD-PBE0 against r²SCAN": {"on_each_member's_sign": {"agree": 4, "disagree": 0}, "on_each_pair's_order": {"agree": 1, "disagree": 0, "too_close_to_tell": 5}, "mean_difference": -0.175, "mean_absolute_difference_as_percent_of_the_mean_size": 1.4, "mean_absolute_difference_in_changes_between_members_as_percent_of_their_mean_size": null}, "HISS against r²SCAN": {"on_each_member's_sign": {"agree": 4, "disagree": 0}, "on_each_pair's_order": {"agree": 1, "disagree": 0, "too_close_to_tell": 5}, "mean_difference": -0.9, "mean_absolute_difference_as_percent_of_the_mean_size": 7.3, "mean_absolute_difference_in_changes_between_members_as_percent_of_their_mean_size": null}, "HSE06, relaxed against r²SCAN": {"on_each_member's_sign": {"agree": 4, "disagree": 0}, "on_each_pair's_order": {"agree": 1, "disagree": 0, "too_close_to_tell": 5}, "mean_difference": -0.175, "mean_absolute_difference_as_percent_of_the_mean_size": 1.4, "mean_absolute_difference_in_changes_between_members_as_percent_of_their_mean_size": null}}}, {"quantity": "the mean over cells of log10 of D at the edge, in cm²/s, at 300 °C", "methods_and_checks": ["Plane-wave PAW DFT, in periodic amorphous cells of about 72 metal atoms that a learned potential quenched and r²SCAN relaxed. r²SCAN found the structures, and the hybrids are single points there. DD-PBE0 has 1/ε∞ of exact exchange, and HISS is a double range-separated hybrid. \"HSE06, relaxed\" is no single point, but has each structure converged again in HSE06. The hybrids ran only at each cell's weightiest sites and saddles, of which there are mostly 10 to 25. The film wasn't annealed about the proton. At −1, H may be H⁻ on metal, or a hydroxyl beside two electrons that metals trap, which in In–Ga–Zn oxides is usually the lower. The methods share their cells, so they can agree on a difference that is only the cells' scatter, and the margin is only about one standard error of a difference. D is the diffusivity of one defect of charge +1 on a cell's network of hops, and the barrier is that of the lowest way across it. D at the edge is for the Fermi level at the conduction edge, if the proton freely becomes the cell's lowest hydride or, where that was searched, its lowest hydroxyl beside two trapped electrons, which are assumed not to move. It counts H's own three modes in each. A hydride can in fact hop, which may raise it by several decades where the (+1/−1) level is in the gap, while a lower form at −1 would lower it. For H⁺ in crystalline In₂O₃, HSE06's diffusivity at 450 °C was 6 times the measured one, within our bar of 30 times, but its activation energy was 44% (0.21 eV) too high, which misses our bar of 25%. In amorphous InGaZnO₄, HSE06's diffusivity (a geometric mean of eight cells) was off from four measured ones by a factor of 12 (from the logarithms' root mean square), within the bar of 30, being about 12 times too low at 100 °C and 19 times too high at 400. Its activation energy was 54% (0.44 eV) over the slope through those four, which misses the bar of 25%, and the other methods' were 46 to 68% over. The search was widened after the first comparison, in which HSE06 had a factor of 14 and 61%. The four are from one study, by way of a later paper's figure, of films rich in H whose ratio we took to be 1:1:1, and don't lie on one line: deuterium's slope up to 200 °C is 0.89 eV, and H's from 300 °C is 1.29. In crystalline ZnO, where we set no bar as measured slopes disagree, HSE06's diffusivity at 300 °C was about 85 times two measured ones, which traps may lower. Models of films' anneals and transistors' drift that were built on like calculations have missed their tests against measurements."], "members": [{"member": "In:Ga:Zn = 2:0:1, cooled at 30 K/ps", "note": "7 cells have it, and the standard error is about 0.7.", "r²SCAN": -12.2, "HSE06": -12.3, "DD-PBE0": -12.3, "HISS": -13.0, "HSE06, relaxed": -12.3}, {"member": "In:Ga:Zn = 2:1:1, cooled at 10 K/ps", "note": "8 cells have it, and the standard error is about 0.6.", "r²SCAN": -12.2, "HSE06": -12.3, "DD-PBE0": -12.4, "HISS": -13.1, "HSE06, relaxed": -12.4}, {"member": "In:Ga:Zn = 2:2:1, cooled at 10 K/ps", "note": "8 cells have it, and the standard error is about 0.5.", "r²SCAN": -11.7, "HSE06": -11.9, "DD-PBE0": -12.6, "HISS": -13.1, "HSE06, relaxed": -11.9}, {"member": "In:Ga:Zn = 2:3:1, cooled at 10 K/ps", "note": "8 cells have it, and the standard error is about 0.5.", "r²SCAN": -13.1, "HSE06": -13.1, "DD-PBE0": -13.9, "HISS": -14.3, "HSE06, relaxed": -13.3}], "agreement": {"margin": 1.02, "all methods": {"on_each_member's_sign": {"agree": 4, "disagree": 0}, "on_each_pair's_order": {"agree": 1, "disagree": 0, "too_close_to_tell": 5}}, "HSE06 against r²SCAN": {"on_each_member's_sign": {"agree": 4, "disagree": 0}, "on_each_pair's_order": {"agree": 1, "disagree": 0, "too_close_to_tell": 5}, "mean_difference": -0.1, "mean_absolute_difference_as_percent_of_the_mean_size": 0.8, "mean_absolute_difference_in_changes_between_members_as_percent_of_their_mean_size": null}, "DD-PBE0 against r²SCAN": {"on_each_member's_sign": {"agree": 4, "disagree": 0}, "on_each_pair's_order": {"agree": 1, "disagree": 0, "too_close_to_tell": 5}, "mean_difference": -0.5, "mean_absolute_difference_as_percent_of_the_mean_size": 4.1, "mean_absolute_difference_in_changes_between_members_as_percent_of_their_mean_size": null}, "HISS against r²SCAN": {"on_each_member's_sign": {"agree": 4, "disagree": 0}, "on_each_pair's_order": {"agree": 1, "disagree": 0, "too_close_to_tell": 5}, "mean_difference": -1.08, "mean_absolute_difference_as_percent_of_the_mean_size": 8.7, "mean_absolute_difference_in_changes_between_members_as_percent_of_their_mean_size": null}, "HSE06, relaxed against r²SCAN": {"on_each_member's_sign": {"agree": 4, "disagree": 0}, "on_each_pair's_order": {"agree": 1, "disagree": 0, "too_close_to_tell": 5}, "mean_difference": -0.175, "mean_absolute_difference_as_percent_of_the_mean_size": 1.4, "mean_absolute_difference_in_changes_between_members_as_percent_of_their_mean_size": null}}}]}